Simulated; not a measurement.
{"formula": "Al2Ti7O15", "space_group": "C2/m", "property": "vacancy", "of": {"defect": "Al vacancy", "charge": 0}, "method": {"name": "r²SCAN+U (U = 1.4 eV on Ti) supercell, relaxed in a fixed cell", "program": "dft"}, "notes": ["Those differ slightly, which adds to the error of any difference between the runs, and can by itself fail a check.", "The remaining notes are on the crystal's structure and ground state.", "r²SCAN+U can choose the wrong magnetic order, or give one to a crystal that really has none.", "A U can give moments to a compound with one d electron that really has none, as it does the metal SrVO₃, and VO₂, whose ions really pair."], "caution": "The crystal's structure or ground state is in some doubt; see the notes after the results.", "structure": {"cell": {"a": 18.06, "b": 2.984, "c": 9.484, "beta": 98.8}, "sites": [["Al", "4i", 0.1586, 0, 0.723], ["Ti", "2a", 0, 0, 0], ["Ti", "4i", 0.1884, 0, 0.3843], ["Ti", "4i", 0.3219, 0, 0.9525], ["Ti", "4i", 0.4907, 0, 0.6511], ["O", "2c", 0, 0, 0.5], ["O", "4i", 0.0074, 0, 0.2121], ["O", "4i", 0.1878, 0, 0.1869], ["O", "4i", 0.2003, 0, 0.9072], ["O", "4i", 0.2259, 0, 0.6017], ["O", "4i", 0.3829, 0, 0.6076], ["O", "4i", 0.3924, 0, 0.3047], ["O", "4i", 0.4255, 0, 0.9907]], "relaxed_in": "r²SCAN+U (U = 1.4 eV on Ti)", "starting_structure": "a measured one from the Crystallography Open Database"}, "values": {"formation_energy_with_its_atom_put_in_its_element_eV": null, "element_as": null, "change_of_net_moment_muB": null}, "ground_state": {"method": "r²SCAN+U", "program": "dft", "energy_above_hull_meV_per_atom": 13, "magnetic_order": "antiferromagnetic", "kind_of_order_is_decided_in_this_method": false}, "notes_on_the_results": {"notes": ["Its energy isn't settled. The crystal itself has a lower form, into which the defect lets it relax. With the atom put back, the supercell of 144 atoms relaxes to 4 meV per atom under the crystal, or 0.60 eV in all. There O has moved furthest, by 0.14 Å, and to within 0.1 Å the space group is Cm. In a metal, so small a gain may come from the sampling of k-points. It changes the moments of atoms over 5.1 Å away by up to 0.4 μB, so the supercell has left the crystal's magnetic state. In a supercell of 144 atoms that repeats every 9.0 Å, the calculation gave 3.59 eV for the vacancy, against fcc Al (space group Fm-3m). The vacancy is set against the supercell relaxed without it, which lies 0.60 eV under the undistorted crystal. The cell's net moment changed by 1.03 μB. A lone vacancy's energy in this crystal may be very different, so nothing here counts as a value. A learned potential (PET-OMat) gave DFT its first guess.", "The remaining notes are on the crystal's structure and ground state.", "The magnetic order is undecided, since the lowest states are too close to rank with confidence.", "The crystal comes out as a metal with its U, which suits insulators: a U favours moments, and an order of charges or orbitals that would open a gap can be missed."]}, "run_times": {"this_property": ["Choice of a supercell: 2 s on 16 vCPUs (Intel Xeon).", "The learned potential PET-OMat, relaxations of a supercell with a vacancy (143 atoms, 1 defect position): 96 s on 16 vCPUs (AMD EPYC).", "r²SCAN+U relaxation in a fixed cell (143 atoms, 12 k-points, spin-polarised, 13 steps): 18 min on 16 vCPUs (AMD EPYC).", "r²SCAN+U single point, 4 runs (spin-polarised): from 59 s (48 atoms, 36 k-points) to 6.6 min (48 atoms, 324 k-points) on 16 vCPUs (AMD EPYC), summing to 17 min.", "r²SCAN+U single point, 2 runs (108 k-points, spin-polarised): 14 min (143 atoms) and 19 min (144 atoms) on 32 vCPUs (AMD EPYC).", "r²SCAN+U relaxation in a fixed cell, with its SCF unconverged (144 atoms, 12 k-points, spin-polarised, 1 step): 1.7 h on 16 vCPUs (AMD EPYC).", "r²SCAN+U relaxation in a fixed cell (144 atoms, 12 k-points, spin-polarised, 12 steps): 3.7 h on 32 vCPUs (AMD EPYC).", "Together these used 173 vCPU-hours.", "Its runs, timed or not, include those on the perfect crystal, but not any shared ones behind its element's energy."]}}